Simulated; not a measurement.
{"series": "Capture at the (0/-1) level of H_i in germanium, alone and with a neighbouring defect", "what_changes": "the neighbour", "about": "These values are gathered from the members' own records, and the series may have further members that aren't given here. A pair of members is compared in the methods that have both. The methods disagree on it if two put it in opposite orders, each by more than any stated margin, and it's otherwise too close to tell if one is within that margin. Signs are counted likewise. A percentage is null where the mean size is within the margin. Agreement between methods doesn't show that they're right.", "quantities": [{"quantity": "the level above the valence band, in eV", "methods_and_checks": ["DFT, in supercells of 120 to 224 sites, with the screened hybrid HSE06, r²SCAN with 1/ε∞ of exact exchange (DD-r²SCAN), the middle-range hybrid HISS and plain r²SCAN. Each has its own band edges and its own curves, along the line between the two charges' minima. A small v is a vacancy. HSE06's levels passed their lab check, missing 55 measured ones, mostly in Si, Ge and GaN, by 0.13 eV on average (10% of the gap), while HISS's and r²SCAN's failed it. HSE06's differences within a host missed by 0.14 eV, nearly their own mean size, its only three in oxides were about 0.4 eV too shallow, and no gate oxide or silicon nitride was checked."], "members": [{"member": "v_Ge–H_i", "note": "Its own record has further notes.", "HSE06": 0.17, "DD-r²SCAN": 0.16, "HISS": 0.4}, {"member": "Sn_Ge–H_i", "note": "0 is never the stable charge.", "HSE06": 0.23, "DD-r²SCAN": 0.23, "HISS": 0.39, "r²SCAN": 0.11}], "agreement": {"margin": 0.03, "all methods": {"on_each_member's_sign": {"agree": 2, "disagree": 0}, "on_each_pair's_order": {"agree": 0, "disagree": 0, "too_close_to_tell": 1}}, "DD-r²SCAN against HSE06": {"on_each_member's_sign": {"agree": 2, "disagree": 0}, "on_each_pair's_order": {"agree": 1, "disagree": 0}, "mean_difference": -0.005, "mean_absolute_difference_as_percent_of_the_mean_size": 2.5, "mean_absolute_difference_in_changes_between_members_as_percent_of_their_mean_size": 16.7}, "HISS against HSE06": {"on_each_member's_sign": {"agree": 2, "disagree": 0}, "on_each_pair's_order": {"agree": 0, "disagree": 0, "too_close_to_tell": 1}, "mean_difference": 0.195, "mean_absolute_difference_as_percent_of_the_mean_size": 97.5, "mean_absolute_difference_in_changes_between_members_as_percent_of_their_mean_size": 116.7}}}, {"quantity": "the mean of the two charges' relaxation energies, in eV", "methods_and_checks": ["DFT, in supercells of 120 to 224 sites, with the screened hybrid HSE06, r²SCAN with 1/ε∞ of exact exchange (DD-r²SCAN), the middle-range hybrid HISS and plain r²SCAN. Each has its own band edges and its own curves, along the line between the two charges' minima. A small v is a vacancy. These missed their lab check: 20 in HSE06, mostly in GaN, were too large by 0.17 eV on average (53% of their mean), as an offset and not a factor, though changes within a host were good to 28%."], "members": [{"member": "v_Ge–H_i", "note": "Its own record has further notes."}, {"member": "Sn_Ge–H_i", "note": "0 is never the stable charge."}]}, {"quantity": "the classical barrier to capturing an electron, in eV, where the level is in the gap and the curves give one under 2.5", "methods_and_checks": ["DFT, in supercells of 120 to 224 sites, with the screened hybrid HSE06, r²SCAN with 1/ε∞ of exact exchange (DD-r²SCAN), the middle-range hybrid HISS and plain r²SCAN. Each has its own band edges and its own curves, along the line between the two charges' minima. A small v is a vacancy. These missed their lab check: half of 16 in HSE06 were 0.12 to 2.3 eV where the measured activation energy is under 0.09, so a high one doesn't show that the real capture is slow."], "members": [{"member": "v_Ge–H_i", "note": "Its own record has further notes. HSE06's is not found, as the level stops moving. DD-r²SCAN's rests on an extended curve."}, {"member": "Sn_Ge–H_i", "note": "0 is never the stable charge. DD-r²SCAN's and r²SCAN's rest on an extended curve."}]}, {"quantity": "the classical barrier to capturing a hole, in eV, where the level is in the gap and the curves give one under 2.5", "methods_and_checks": ["DFT, in supercells of 120 to 224 sites, with the screened hybrid HSE06, r²SCAN with 1/ε∞ of exact exchange (DD-r²SCAN), the middle-range hybrid HISS and plain r²SCAN. Each has its own band edges and its own curves, along the line between the two charges' minima. A small v is a vacancy. These missed their lab check: half of 16 in HSE06 were 0.12 to 2.3 eV where the measured activation energy is under 0.09, so a high one doesn't show that the real capture is slow."], "members": [{"member": "v_Ge–H_i", "note": "Its own record has further notes. HSE06's, DD-r²SCAN's and HISS's rest on an extended curve.", "HSE06": 0.04, "DD-r²SCAN": 0.09}, {"member": "Sn_Ge–H_i", "note": "0 is never the stable charge. HSE06's, DD-r²SCAN's, HISS's and r²SCAN's rest on an extended curve.", "HSE06": 0.06, "DD-r²SCAN": 0.07, "r²SCAN": 0.01}]}]}